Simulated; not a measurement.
{"formula": "Mg2Ga9Al", "space_group": "P4/mmm", "property": "plasma frequency and Fermi velocity", "method": {"name": "r²SCAN", "program": "The DFT code and BoltzTraP2 26.3.1", "known_error": "In our tests on 28 metals, its plasma frequencies missed the measured ones by 13% in the median and were mostly too high, most of all in the magnets Fe and FeSn, at 1.7 and 2.6 times the measured."}, "notes": ["BoltzTraP2 interpolated the bands from 4224 irreducible k-points. The sums over the Fermi surface are at 300 K, without spin–orbit coupling. The plasma frequency is Drude's, unscreened. All electrons are taken to have one mean free path λ, which isn't calculated. Correlations that make electrons heavier are left out."], "values": {"plasma_frequency_eV": 9.24, "rms_fermi_velocity_1e5_m_per_s": 12.9, "resistivity_times_mean_free_path_1e-16_ohm_m2": 7.79, "lowest_plasma_frequency_eV": 8.52, "highest_plasma_frequency_eV": 9.57, "resistivity_times_mean_free_path_along_best_axis_1e-16_ohm_m2": 7.23, "resistivity_times_mean_free_path_along_worst_axis_1e-16_ohm_m2": 9.2}, "structure": {"cell": {"a": 4.143, "c": 12.319}, "sites": [["Mg", "2g", 0, 0, 0.3323], ["Ga", "1c", 0.5, 0.5, 0], ["Ga", "2e", 0, 0.5, 0.5], ["Ga", "2h", 0.5, 0.5, 0.3332], ["Ga", "4i", 0, 0.5, 0.162], ["Al", "1a", 0, 0, 0]], "relaxed_in": "r²SCAN", "starting_structure": "a calculated one from the Alexandria database"}, "ground_state": {"method": "r²SCAN", "program": "dft", "energy_above_hull_meV_per_atom": 95, "magnetic_order": "none"}, "notes_on_the_results": {"notes": ["The plasma frequency is 9.57 eV in the ab plane and 8.52 along c, with a root mean square of 9.24. On their own k-mesh, these sums have 0.35 states per eV and atom at the Fermi level.", "The resistivity times λ is 7.23 × 10⁻¹⁶ Ω m² in the ab plane and 9.20 along c, with a harmonic mean of 7.79."]}, "run_times": {"this_property": ["r²SCAN single point with band energies (12 atoms, 196 k-points, bands at 50 k-points): 17 s on 4 vCPUs (AMD EPYC).", "r²SCAN single point with band energies, 12 runs (12 atoms, 196 k-points): from 9 s (bands at 105 k-points) to 51 s (bands at 1,408 k-points) on 16 vCPUs, summing to 4.9 min.", "BoltzTraP2, band interpolation and Boltzmann transport, 5 runs (12 atoms, 9 bands): from 16 s (105 irreducible k-points) to 42 s (1,598 irreducible k-points) on 4 vCPUs (AMD EPYC), summing to 1.9 min.", "BoltzTraP2, band interpolation and Boltzmann transport (12 atoms, 9 bands, 4,224 irreducible k-points): 3.6 min on 32 vCPUs (AMD EPYC).", "Together these used 3.4 vCPU-hours."]}}